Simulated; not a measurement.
{"formula": "BaSe", "space_group": "Fm-3m", "property": "point defect", "of": {"defect": "interstitial Li"}, "method": {"name": "r²SCAN+rVV10 supercell at one k-point, searched from several starting structures in PBEsol, corrected for its size, and set against HSE06's band edges", "program": "VASP 6.6.1, with our DFT code for the band edges and the permittivity, and pydefect 0.10.1 for the correction", "known_error": "This sort of defect wasn't checked systematically, but donors' levels deeper than 0.1 eV were 0.4 eV from measured ones on average, and anion vacancies' 0.6 eV; formation energies were 0.5 eV off for Schottky and Frenkel pairs, nearly all in halides, and a like calculation of neutral oxygen vacancies was 0.8 eV off."}, "notes": ["Charges from +1 to −1 were calculated, in a supercell of 54 atoms whose images lie 14.0 Å apart. There, at one mean-value k-point, away from Γ, VASP relaxed four defect structures with PBEsol, and then, with r²SCAN+rVV10, the best at each charge that the defect held. A relaxation stops, often at its first step in the second functional, once it is predicted to gain under 4 meV more in the first or 8 meV in the second, and that gain is counted. One that runs out of steps may have up to 50 meV left. The size correction (after Kumagai and Oba) uses a static permittivity of 11.9.", "Only its likeliest places were calculated, so a lower one may have been missed. Only the nearest neighbours are listed, so longer bonds may be left out. HSE06 often makes so wide a gap too narrow, by a few tenths of an eV or, in the widest, by over 2 eV, so levels may lie further from one edge or both than is given, and one just inside the true gap may be missed. The edges' error also passes into the formation energies of charged states, and of those with a shallow or localised carrier.", "The remaining notes are on the crystal's structure and ground state.", "The gap in r²SCAN+rVV10 is typically 20 to 30% too narrow, by our tests."], "values": {"host_band_gap_eV": 2.81, "stable_charges": [1, 0], "transition_levels": [{"charges": "+1/0", "above_valence_band_eV": 2.77, "below_conduction_band_eV": 0.04, "kind": "shallow donor"}], "formation_energy_with_fermi_level_at_valence_band_top_eV": {"+1": -1.98, "0": 0.79}, "formation_energy_with_fermi_level_in_mid_gap_eV": -0.58, "growth_for_these_energies": {"favours_the_defect": "most", "chemical_potentials_from_elements_at_0_K_eV": {"Li": 0.0}, "in_equilibrium_with": ["elemental Li"]}}, "structure": {"cell": {"a": 6.609}, "sites": [["Ba", "4a", 0, 0, 0], ["Se", "4b", 0.5, 0.5, 0.5]], "relaxed_in": "r²SCAN+rVV10", "starting_structure": "a measured one from the Crystallography Open Database"}, "ground_state": {"method": "r²SCAN+rVV10", "program": "our DFT code", "energy_above_hull_meV_per_atom": 0, "magnetic_order": "none"}, "notes_on_the_results": {"notes": ["Aligned by the mean electrostatic potential, HSE06's valence-band top lies 0.32 eV below r²SCAN+rVV10's, and its conduction-band bottom 0.26 eV above r²SCAN+rVV10's, whose gap is 2.23 eV with the supercell's settings. Unless it is said below, a deep level stays put while those edges move, so its depth changes by that edge's shift.", "The level (+1/0) is shallow: no deeper state of its electron was found by a search that began in PBEsol, and a hydrogen-like model with a calculated band mass of 0.4 free-electron masses binds it by roughly 0.038 eV.", "At a charge of +1, it has 4 Se at 2.66 Å and 4 Ba at 3.09 Å.", "With the Fermi level less than 1.98 eV above the valence-band top its energy is below zero, so it would form until it had pushed the Fermi level back."]}, "run_times": {"this_property": ["Our DFT code, r²SCAN single point, 2 runs (2 atoms): 5 s (5×5×5 k-mesh) and 5 s (8×8×8 k-mesh) on 4 vCPUs (AMD EPYC).", "Our DFT code, r²SCAN single point with band energies, 4 runs (2 atoms): from 4 s (5×5×5 k-mesh, bands at 11 k-points) to 6 s (5×5×5 k-mesh, bands at 47 k-points) on 4 vCPUs (AMD EPYC), summing to 20 s.", "Our DFT code, HSE06 single point with band energies (2 atoms, 5×5×5 k-mesh, bands at 2 k-points): 10 s on 16 vCPUs (AMD EPYC).", "Our DFT code, r²SCAN DFPT Γ-point phonons, permittivity and Born charges with their ground state (2 atoms, 6×6×6 k-mesh, further k-points of its own for the field's response): 13 s on 4 vCPUs (AMD EPYC).", "pydefect, finite-size charge corrections, 4 runs: 2 to 3 s each on 4 vCPUs (AMD EPYC), summing to 9 s.", "Its runs, timed or not, include those on the perfect crystal, and any on an element, but not those behind its hull of competing phases."]}}